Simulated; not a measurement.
{"formula": "La2NiSnO6", "space_group": "P2_1/c", "property": "electric field gradients and quadrupole couplings", "method": {"name": "r²SCAN+U (U = 2.4 eV on Ni)", "program": "our DFT code", "known_error": "In our tests on 74 crystals, none a known magnet or with a U, 83 quadrupole couplings lay typically 10% from the measured ones, but small ones can be far off, and in four salts with nearly degenerate d orbitals Fe's Mössbauer splittings were mostly 1.6 to 3 times too large."}, "notes": ["The gradients are for atoms at rest. Vzz is the tensor's principal value of largest size. A coupling is the size of eQVzz/h, for the isotope's tabulated quadrupole moment Q (Stone, IAEA, INDC(NDS)-0833, 2021). A site's number counts its element's sites in the structure's order.", "Spin–orbit coupling is left out, which can move the gradients at and beside Sn. In our tests it moved some heavy elements' by next to nothing, and Bi's in Bi₂Se₃ by over half.", "The gradient at Ni is less sure than the known error says. In our repeats of gradients over 0.3 × 10²¹ V/m² that passed our other checks, our DFT code's and VASP's sizes differed by over a quarter at 17 of 48 sites of Ni and 12 of 44 of Ir, against 4% of all others.", "The gradients are those of the magnetic state, whose order, uneven filling of the orbitals or slight distortion can give a site a gradient or an asymmetry that the structure's symmetry forbids. Where it makes a site's atoms differ, the largest is given. An NQR line leaves out the hyperfine field of that order, which would split it.", "The remaining notes are on the crystal's structure and ground state.", "In our tests on oxides of divalent Mn or Ni, the gap in r²SCAN with a U was mostly too narrow, by up to 1.8 eV.", "r²SCAN+U can choose the wrong magnetic order, or give one to a crystal that really has none."], "caution": "Some of these results are doubtful; see the notes after them.", "values": {"sites": {"La": {"Vzz_1e21_V_per_m2": -12.4, "asymmetry": 0.22, "Vzz_axis": "at 52° to its shortest bond (to O)", "isotope": "139La", "quadrupole_coupling_size_MHz": 61.9, "highest_NQR_line_MHz": 13.2}, "Ni": {"Vzz_1e21_V_per_m2": -0.173, "asymmetry": 0.66, "isotope": "61Ni", "quadrupole_coupling_size_MHz": 0.679, "highest_NQR_line_MHz": 0.364}, "Sn": {"Vzz_1e21_V_per_m2": -1.32, "asymmetry": 0.88}, "O1": {"Vzz_1e21_V_per_m2": 6.01, "asymmetry": 0.27, "isotope": "17O", "quadrupole_coupling_size_MHz": 3.72, "highest_NQR_line_MHz": 1.1}, "O2": {"Vzz_1e21_V_per_m2": 6.1, "asymmetry": 0.27, "isotope": "17O", "quadrupole_coupling_size_MHz": 3.78, "highest_NQR_line_MHz": 1.12}, "O3": {"Vzz_1e21_V_per_m2": 6.15, "asymmetry": 0.05, "isotope": "17O", "quadrupole_coupling_size_MHz": 3.81, "highest_NQR_line_MHz": 1.14}}}, "structure": {"cell": {"a": 5.632, "b": 5.738, "c": 9.773, "beta": 124.9}, "sites": [["La", "4e", 0.238, 0.0449, 0.7493], ["Ni", "2a", 0, 0, 0], ["Sn", "2d", 0.5, 0, 0.5], ["O", "4e", 0.1593, 0.2043, 0.4516], ["O", "4e", 0.2471, 0.7087, 0.4502], ["O", "4e", 0.3439, 0.0269, 0.2516]], "relaxed_in": "r²SCAN+U (U = 2.4 eV on Ni)", "starting_structure": "a calculated one from the Alexandria database"}, "ground_state": {"method": "r²SCAN+U", "program": "our DFT code", "energy_above_hull_meV_per_atom": 4, "magnetic_order": "antiferromagnetic"}, "notes_on_the_results": {"notes": ["Where the asymmetry is near 1, Vzz's sign and axis say little."]}, "run_times": {"this_property": ["Our DFT code, r²SCAN+U single point with electric field gradients (40 atoms, 96 k-points, spin-polarised): 2.3 min on 16 vCPUs (AMD EPYC)."]}}